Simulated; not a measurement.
{"formula": "Rb4NaPu3O8", "space_group": "C2/m", "property": "orbital make-up of the electronic states", "method": {"name": "r²SCAN+U (U = 1 eV on Pu), with Löwdin's projections of the states", "program": "dft", "known_error": "We haven't tested it with a U on an f shell, and without a U another choice of orbitals often changes a share by 10 to 60% of itself, and typically moves a centre by 0.1 eV, or by 0.3 for an early metal's d and 0.7 for a metal's p."}, "notes": ["The DFT code projects the states on free atoms' orbitals, made orthogonal by Löwdin's method, and our own script averages over energy, so counts and shares are approximate.", "A shell's centre is the mean energy of the middle 80% of its filled states, over all its element's atoms, and its marks are the means around their 10% and 90% points. Its count includes its share of the bonds, so a formally empty shell has one too.", "What a shell has below the lowest energy that is counted, as in the 2s bands of N, O and F, is left out, so its count can be short.", "Energies are from the valence-band top, and states are counted down to −12 eV, or −17 for Rb 4p. A shell may have gaps between its marks, so its centre is a mean and needn't be a level. Weight in a distant band can pull a mark far out, and the centre too.", "The U lowers the filled states of the shell that it acts on and raises the empty ones, so these figures depend on its size.", "In reality the 5f states of Pu are much changed by spin–orbit coupling and by correlation, which are left out, so their figures are only a rough guide.", "The shares of the highest filled and the lowest empty state are means over any states that are degenerate with them. Those within 0.3 eV can differ, since a flatter band nearby can outweigh that state.", "The rest of the states lies in shells that aren't named, such as most elements' outer s, or in no orbital, as between the atoms. Most metals' empty p shells aren't projected on, so their neighbours' counts and shares take in part of that weight.", "The d shell of Pu is wide enough to take in part of the neighbours' states, so its weight in the filled states can be too high.", "These states are calculated without spin–orbit coupling, which would split Rb 4p.", "The remaining notes are on the crystal's structure and ground state.", "The ground state's two gaps alone don't show whether spin–orbit coupling has inverted the bands.", "With spin–orbit coupling a gap in r²SCAN+U is usually too narrow, unless the bands are inverted, so it needn't be nearer the real one than the gap without.", "r²SCAN+U can choose the wrong magnetic order, or give one to a crystal that really has none.", "With a U, an order of the f orbitals can distort a crystal far more than it really does."], "caution": "The crystal's structure or ground state is in some doubt; see the notes after the results.", "structure": {"cell": {"a": 12.356, "b": 7.142, "c": 7.68, "beta": 122.55}, "sites": [["Rb", "2a", 0, 0, 0], ["Rb", "2b", 0, 0.5, 0], ["Rb", "4e", 0.25, 0.25, 0], ["Na", "2c", 0, 0, 0.5], ["Pu", "2d", 0, 0.5, 0.5], ["Pu", "4f", 0.25, 0.25, 0.5], ["O", "4i", 0.2407, 0, 0.6763], ["O", "4i", 0.2695, 0, 0.3172], ["O", "8j", 0.0379, 0.2667, 0.3228]], "relaxed_in": "r²SCAN+U (U = 1 eV on Pu)", "starting_structure": "a calculated one from the Alexandria database"}, "values": {"filled_shells": {"Rb 4p": {"electrons_per_atom": 5.9, "centre_eV": -12.63, "lower_mark_eV": -13.4, "upper_mark_eV": -11.8}, "Pu 6d": {"electrons_per_atom": 1.4, "centre_eV": -4.36, "lower_mark_eV": -5.2, "upper_mark_eV": -3.1}, "Pu 5f": {"electrons_per_atom": 5.0, "centre_eV": -1.98, "lower_mark_eV": -4.0, "upper_mark_eV": -0.4}, "O 2p": {"electrons_per_atom": 4.9, "centre_eV": -3.76, "lower_mark_eV": -4.9, "upper_mark_eV": -2.7}}, "shares_within_0.3_eV_of_the_valence_band_top_percent": {"Pu 5f": 94, "O 2p": 3, "Pu 6d": 1, "the rest": 2}, "shares_within_0.3_eV_of_the_conduction_band_bottom_percent": {"Pu 5f": 84, "O 2p": 8, "Pu 6d": 5, "the rest": 4}, "shares_of_the_highest_filled_state_percent": {"Pu 5f": 92, "O 2p": 6, "the rest": 2}, "shares_of_the_lowest_empty_state_percent": {"Pu 5f": 88, "Pu 6d": 7, "O 2p": 3, "the rest": 2}, "other_spins_edge_below_the_valence_band_top_eV": 2.59, "other_spins_edge_above_the_conduction_band_bottom_eV": 1.4, "top_and_bottom_have_opposite_spins": false}, "ground_state": {"method": "r²SCAN+U", "program": "dft", "energy_above_hull_meV_per_atom": 0, "magnetic_order": "ferromagnetic", "kind_of_order_is_decided_in_this_method": false}, "notes_on_the_results": {"notes": ["The highest energy at which Rb 4p holds most of the states is −11.69 eV, and the next band begins 6.05 eV above that.", "The remaining notes are on the crystal's structure and ground state.", "The crystal's relaxation began in space group R-3m with 16 atoms in the primitive cell, and didn't keep that symmetry.", "The ground state's moments on plutonium are the spins alone, without the orbital moments that spin–orbit coupling brings. The real moments on plutonium, and their order, may be quite different, or they may vanish.", "The magnetic order is undecided, since the lowest states are too close to rank with confidence.", "The electrons with a U may settle in several states, and this is the lowest that a search found in this cell."]}, "run_times": {"this_property": ["r²SCAN+U single point with density of states (16 atoms, 6×6×6 k-mesh, 11×11×11 k-mesh for the density of states, spin-polarised): 3.5 min on 16 vCPUs (Intel Xeon)."]}}